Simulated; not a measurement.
{"formula": "Ca6In2N", "space_group": "Fm-3m", "property": "Bader charges", "method": {"name": "r²SCAN, with Bader's analysis of the density", "program": "our DFT code", "known_error": "In our tests on over 100 crystals, our DFT code's and VASP's mean charges of an element differed by 0.01 e in the median, and by about 0.3 e at most, in perchlorates, where our DFT code's match a calculation with all the electrons."}, "notes": ["A Bader charge is not an oxidation state: in a salt it's usually smaller, and in an alloy it also counts how the atoms share the space.", "Our own script averages the atoms' charges, and gives any maximum of the density on a bond between two like atoms of a non-metal or metalloid to those atoms.", "The remaining notes are on the crystal's structure and ground state.", "r²SCAN can give a metal moments that are too large, or that the real one lacks, and can choose the wrong order."], "caution": "Some of these results are doubtful; see the notes after them.", "structure": {"cell": {"a": 10.037}, "sites": [["Ca", "24e", 0.2372, 0, 0], ["In", "8c", 0.25, 0.25, 0.25], ["N", "4a", 0, 0, 0]], "relaxed_in": "r²SCAN", "starting_structure": "a calculated one from the Alexandria database"}, "values": {"mean_charges_e": null}, "ground_state": {"method": "r²SCAN", "program": "our DFT code", "energy_above_hull_meV_per_atom": 0, "magnetic_order": "ferromagnetic", "kind_of_order_is_decided_in_this_method": false}, "notes_on_the_results": {"notes": ["A run for this analysis departs from the ground state's: a moment differs by 0.36 μB. So one of the two isn't converged, or they are in different states. For that reason its figures, which follow, don't count as the crystal's values.", "Bader charges, in e, as each element's mean: Ca +1.26, In −2.46 and N −2.06.", "The density has maxima away from the nuclei, whose 0.54 electrons per formula unit belong to no atom.", "The atoms' regions have mean volumes, in Å³, of: Ca 17.1, In 60.6 and N 19.4. They leave out 4% of the cell, where the density is under 0.001 electrons per bohr³ or belongs to no atom.", "The remaining notes are on the crystal's structure and ground state.", "The magnetic order is undecided, since a rougher run with opposed spins, which are slight within the atomic spheres, ended near or below parallel spins and wasn't followed up."]}, "run_times": {"this_property": ["Our DFT code, r²SCAN single point with Bader charges (9 atoms, 7×7×7 k-mesh, spin-polarised): 35 s on 4 vCPUs (AMD EPYC)."]}}